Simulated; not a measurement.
{"formula": "TlAlMo2O8", "space_group": "P-3m1", "property": "spin–orbit splittings at the band edges", "method": {"name": "r²SCAN with spin–orbit coupling", "program": "dft", "known_error": "In our tests on 11 semiconductors with no atom heavier than tellurium, r²SCAN's split-off energies were typically 5% under the measured ones (in Carrier and Wei, arXiv:cond-mat/0403409), while its gaps are usually too narrow, and its spin splittings have had only one test against measurement (Sakano et al., arXiv:1205.3005)."}, "notes": ["The bands, and so the gap, were made self-consistent with spin–orbit coupling, with no atom moved.", "The crystal has an inversion, which with time reversal keeps every level twofold, so no band's spins are split.", "The remaining notes are on the crystal's structure and ground state.", "In a wide-gap oxide of Ti, V, Nb, Ta, Mo or W, the gap in r²SCAN is typically 0 to 15% below the measured edge of absorption, by our tests."], "values": {"r²SCAN_gap_without_the_coupling_eV": 4.35, "r²SCAN_gap_with_the_coupling_eV": 4.3, "valence_top_at": "Γ", "conduction_bottom_at": "A", "valence_spin_splitting_meV": 0, "valence_spin_splitting_coefficient_α_eV_Å": 0, "conduction_spin_splitting_meV": 0, "conduction_spin_splitting_coefficient_α_eV_Å": 0}, "structure": {"cell": {"a": 5.566, "c": 7.362}, "sites": [["Tl", "1a", 0, 0, 0], ["Al", "1b", 0, 0, 0.5], ["Mo", "2d", "1/3", "2/3", 0.2738], ["O", "2d", "1/3", "2/3", 0.0397], ["O", "6i", 0.1582, 0.8418, 0.3491]], "relaxed_in": "r²SCAN", "starting_structure": "a calculated one from the Materials Project"}, "ground_state": {"method": "r²SCAN", "program": "dft", "energy_above_hull_meV_per_atom": 0, "magnetic_order": "none"}, "notes_on_the_results": {"notes": ["Without the coupling, neither edge is a threefold level that lies clear of the other bands, so no split-off energy is given."]}, "run_times": {"this_property": ["r²SCAN+SOC single point with band energies (12 atoms, 48 k-points, with a search for the band edges over many further k-points): 8 s on 16 vCPUs (AMD EPYC)."]}}